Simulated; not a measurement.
{"formula": "BaAu11Al", "space_group": "C2/m", "property": "relaxed structure and formation energy", "method": {"name": "r²SCAN", "program": "dft", "known_error": "On alloys and other crystals with few anions or none in our tests, it missed measured formation enthalpies by 0.05 eV per atom and volumes by 1.5% on average. Its competing phases and elements may have used any of our builds. Put on one zero, their energies agreed within 0.13 meV per atom in nine of ten, but about one magnetic run in fifty ended in another state."}, "notes": ["A learned potential took the relaxation's first steps, and DFT finished it. No distortion of lower symmetry was looked for, except any that an order of spins or orbitals brings, so the crystal may be unstable against one.", "The values with spin–orbit coupling rest on a further run, with no atom moved. All the others leave it out.", "The hull is built from a list of measured and predicted phases of these elements, in the same method. Most of those were relaxed by a learned potential and then loosely by DFT, which in a few left the potential's cell as it was.", "In our tests the cohesive energies of 22 transition metals missed by 0.4 eV per atom on average, and a compound carries its elements' errors in proportion.", "The states at the Fermi level are averaged over about 0.1 eV.", "A label such as Au1 counts that element's sites, in the structure's order.", "The formation energy is relative to bcc Ba, fcc Au and fcc Al.", "Our list of phases has no other structure of this formula, so none was compared."], "structure": {"cell": {"a": 5.501, "b": 12.956, "c": 7.432, "beta": 106.82}, "sites": [["Ba", "2a", 0, 0, 0], ["Au", "2c", 0, 0, 0.5], ["Au", "4e", 0.25, 0.25, 0], ["Au", "8j", 0.0813, 0.3905, 0.2359], ["Au", "8j", 0.1447, 0.1782, 0.3497], ["Al", "2d", 0, 0.5, 0.5]], "relaxed_in": "r²SCAN", "before_relaxation": {"source": "a calculated one from the Alexandria database", "space_group": "C2/m", "cell": {"a": 5.566, "b": 13.113, "c": 7.501, "beta": 107.66}, "sites": [["Ba", "2a", 0, 0, 0], ["Au", "2c", 0, 0, 0.5], ["Au", "4e", 0.25, 0.25, 0], ["Au", "8j", 0.0866, 0.3904, 0.236], ["Au", "8j", 0.1517, 0.1769, 0.3498], ["Al", "2d", 0, 0.5, 0.5]]}}, "values": {"formation_energy_eV_per_atom": -0.298, "energy_above_hull_meV_per_atom": 11, "cohesive_energy_eV_per_atom": 3.63, "band_gap_eV": 0.0, "states_at_fermi_level_per_eV_per_atom": 0.26, "unenhanced_sommerfeld_coefficient_mJ_per_K2_per_mol_of_atoms": 0.61, "density_g_per_cm3": 15.27, "volume_Å3_per_atom": 19.5, "magnetic_order": "none", "formation_energy_with_spin_orbit_eV_per_atom": -0.297, "band_gap_with_spin_orbit_eV": 0.0, "states_at_fermi_level_with_spin_orbit_per_eV_per_atom": 0.27, "dimensions_of_bonding": 3, "is_polar": false, "nearest_neighbours_Å": {"Au–Al": 2.56, "Au–Au": 2.75, "Ba–Au": 3.39}, "neighbours": {"Ba": "18 Au at 3.39 to 3.72 Å", "Au1": "2 Al at 2.75 Å, 8 Au (4 at 2.78 and 4 at 2.92 Å) and 2 Ba at 3.72 Å [icosahedron]", "Au2": "10 Au at 2.75 to 3.01 Å and 2 Ba at 3.52 Å [icosahedron]", "Au3": "1 Al at 2.56 Å, 9 Au at 2.80 to 3.36 Å and 2 Ba at 3.47 and 3.57 Å", "Au4": "11 Au at 2.78 to 3.32 Å, 1 Al at 3.02 Å and 1 Ba at 3.39 Å", "Al": "10 Au (4 at 2.56, 2 at 2.75 and 4 at 3.02 Å)"}, "shortest_distances_of_other_pairs_Å": {"Ba–Al": 3.93}, "lowest_mixture_of_other_formulas": [{"formula": "BaAu13", "space_group": "Fm-3c", "share_of_atoms": 0.673, "formation_energy_eV_per_atom": -0.215, "structure_is_by_analogy": true}, {"formula": "BaAu5Al2", "space_group": "Pnma", "share_of_atoms": 0.231, "formation_energy_eV_per_atom": -0.625, "structure_is_by_analogy": true}, {"formula": "Au4Al", "space_group": "P2_13", "share_of_atoms": 0.096, "formation_energy_eV_per_atom": -0.212, "structure_is_from": "the Materials Project"}], "energy_above_that_mixture_meV_per_atom": 11}, "notes_on_the_results": {"notes": ["The relaxed crystal is itself among the listed phases, one from Alexandria.", "No lower state came from starting with parallel spins."]}, "run_times": {"relaxation_and_ground_state": ["The learned potential PET-MAD, first guess at the structure, which DFT may not use (13 atoms): 13 s on 4 vCPUs (Intel Xeon).", "r²SCAN single point, 2 runs (13 atoms): 20 s (45 k-points, spin-polarised) and 24 s (144 k-points, light settings) on 4 vCPUs (AMD EPYC).", "r²SCAN single point, 3 runs (13 atoms): from 14 s (144 k-points, spin-polarised, light settings) to 18 s (375 k-points) on 16 vCPUs (AMD EPYC), summing to 46 s.", "r²SCAN relaxation (13 atoms, 160 k-points, 5 steps): 18 s on 16 vCPUs (AMD EPYC).", "r²SCAN single point with band energies (13 atoms, 192 k-points, bands at 294 k-points): 26 s on 16 vCPUs (AMD EPYC).", "r²SCAN single point with density of states (13 atoms, 80 k-points, 640-point k-mesh for the density of states): 18 s on 16 vCPUs (AMD EPYC).", "r²SCAN+SOC single point with density of states (13 atoms, 80 k-points, 640-point k-mesh for the density of states): 66 s on 16 vCPUs (AMD EPYC).", "Together these used 50 vCPU-minutes."]}}